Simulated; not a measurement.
{"formula": "PtAlO2", "space_group": "R-3m", "property": "electric field gradients and quadrupole couplings", "method": {"name": "r²SCAN", "program": "dft", "known_error": "In our tests on 74 crystals, 83 quadrupole couplings of various elements lay typically 10% from the measured ones, and within 25% four times in five, though small ones can be far off."}, "notes": ["The gradients are for atoms at rest. Vzz is the tensor's principal value of largest size. A coupling is the size of eQVzz/h, for the isotope's tabulated quadrupole moment Q (Stone, IAEA, INDC(NDS)-0833, 2021).", "Spin–orbit coupling is left out, which can move the gradients at and beside Pt. In our tests it moved some heavy elements' by next to nothing, and Bi's in Bi₂Se₃ by over half."], "caution": "Some of these results are doubtful; see the notes after them.", "values": {"sites": {"Pt": {"Vzz_1e21_V_per_m2": null}, "Al": {"Vzz_1e21_V_per_m2": 0.94, "asymmetry": 0.0, "Vzz_axis": "along c", "isotope": "27Al", "quadrupole_coupling_size_MHz": 3.34, "highest_NQR_line_MHz": 1.0}, "O": {"Vzz_1e21_V_per_m2": 6.87, "asymmetry": 0.0, "isotope": "17O", "quadrupole_coupling_size_MHz": 4.25, "highest_NQR_line_MHz": 1.28}}}, "structure": {"cell": {"a": 2.825, "c": 18.002}, "sites": [["Pt", "3a", 0, 0, 0], ["Al", "3b", 0, 0, 0.5], ["O", "6c", 0, 0, 0.1134]], "relaxed_in": "r²SCAN", "starting_structure": "a calculated one from the Alexandria database"}, "ground_state": {"method": "r²SCAN", "program": "dft", "energy_above_hull_meV_per_atom": 0, "magnetic_order": "none"}, "notes_on_the_results": {"notes": ["In 10²¹ V/m², Vzz comes out as +14.7 (asymmetry 0.00) at Pt. That isn't given as a value, since it's what is left of large parts that cancel, on which our codes have disagreed.", "By Löwdin's projections, Al's p orbital along the axis of Vzz holds 0.44 electrons, and the two across it 0.42 each on average. These counts move charge from anions to cations, so they compare only between sites with like neighbours, and to about 0.03 electron. In our tests an imbalance of under 0.2 electron followed the gradient poorly.", "At O, a coarser mesh of k-points may change the gradient by up to a quarter, or by 0.04 × 10²¹ V/m² where it is small."]}, "run_times": {"this_property": ["r²SCAN single point with electric field gradients (4 atoms, 25,600 k-points): 11 s on 16 vCPUs (AMD EPYC).", "r²SCAN single point with electric field gradients (4 atoms, 10,800 k-points): 26 s on 4 vCPUs (AMD EPYC).", "r²SCAN single point (4 atoms, 5,776 k-points): 17 s on 4 vCPUs (AMD EPYC).", "Together these used 5.8 vCPU-minutes."]}}